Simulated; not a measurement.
{"material": "amorphous C₄₈H₂₇B₂₅ at 2.007 g/cm³", "nominal_atomic_percent": {"B": 25.0, "C": 48.0, "H": 27.0}, "how_its_cells_were_made": "Learned potentials (NEPs) cooled 6 melts of about 123 atoms (starting temperature 3500 to 4000 K) at 7.7 to 540 K/ps, at the stated density. Of several coolings of each, the amorphous one of lowest energy was annealed by the learned potential PET-MAD. The amorphous ones were 6 from NEP89. VASP, in r²SCAN+rVV10 without spin, then relaxed each glass's atoms at 0 K. Springs hindered gas molecules from forming while it was hot. The density is an input. So fast a quench leaves far more dangling bonds than a real film has, and the composition may really crystallise or unmix.", "cell": "Number 1 of 6. One cell's values scatter about the glass's.", "atoms_in_the_cell": {"B": 31, "C": 59, "H": 33}, "structure": {"method": "A learned potential's quench, last relaxed in r²SCAN+rVV10 by our DFT code.", "cubic_cell_side_angstrom": 9.623, "positions_angstrom": {"B": [[4.16, 3.88, 7.23], [0.99, 7.36, 2.14], [5.99, 9.44, 2.85], [1.6, 0.05, 2.83], [3.58, 5.52, 5.41], [3.68, 8.08, 2.63], [1.54, 1.83, 6.4], [3.16, 3.64, 1.35], [9.15, 6.78, 7.26], [2.4, 3.9, 7.09], [7.83, 5.64, 5.51], [3.54, 1.05, 2.31], [1.59, 7.55, 8.1], [6.63, 2.35, 9.22], [6.15, 8.58, 5.98], [2.2, 9.37, 5.5], [5.77, 6.0, 6.95], [4.26, 3.48, 3.47], [3.39, 6.26, 0.65], [4.26, 8.22, 4.31], [4.85, 1.45, 6.53], [5.55, 7.06, 1.81], [8.97, 1.42, 2.49], [0.4, 4.17, 6.7], [8.48, 4.2, 8.16], [0.62, 2.49, 8.7], [3.69, 0.75, 4.19], [0.64, 9.57, 7.88], [0.64, 3.85, 0.38], [1.72, 1.44, 0.44], [2.77, 7.36, 3.95]], "C": [[5.41, 7.51, 5.11], [3.44, 7.26, 6.49], [1.25, 2.97, 7.36], [0.58, 0.95, 9.08], [4.81, 5.01, 3.18], [9.24, 8.27, 2.11], [0.52, 2.83, 4.44], [8.38, 3.94, 3.27], [9.62, 3.92, 5.26], [3.81, 3.12, 4.89], [2.05, 8.16, 2.81], [7.15, 3.96, 7.4], [1.91, 2.99, 0.41], [5.77, 5.49, 2.09], [0.21, 7.99, 8.18], [4.21, 1.81, 5.18], [9.58, 9.62, 2.72], [4.21, 2.25, 8.95], [2.87, 6.96, 7.75], [5.3, 2.05, 1.58], [7.7, 8.46, 5.7], [8.43, 0.07, 6.08], [3.42, 5.41, 3.03], [6.57, 1.62, 2.2], [8.32, 0.75, 7.23], [3.46, 4.08, 5.93], [2.78, 5.26, 1.76], [7.95, 7.77, 1.89], [1.45, 1.93, 4.88], [9.53, 5.32, 7.66], [8.94, 3.29, 9.34], [6.67, 1.08, 3.56], [2.45, 0.55, 1.39], [4.05, 2.55, 2.29], [8.42, 7.08, 5.91], [5.33, 1.98, 0.23], [2.69, 5.78, 4.19], [7.83, 1.77, 1.53], [0.13, 7.23, 5.17], [3.0, 8.13, 5.4], [3.29, 4.51, 8.42], [4.63, 6.53, 6.04], [6.33, 2.99, 7.91], [1.8, 0.37, 6.86], [4.18, 7.47, 1.17], [5.41, 0.0, 6.9], [7.9, 2.49, 0.35], [6.21, 6.72, 8.28], [3.33, 3.43, 9.46], [9.44, 2.81, 3.15], [3.19, 5.89, 8.74], [6.61, 8.19, 2.16], [4.42, 9.43, 3.13], [2.05, 0.73, 4.25], [4.9, 2.63, 7.6], [1.38, 5.9, 1.65], [0.51, 5.29, 0.81], [6.66, 4.88, 6.31], [8.62, 4.6, 4.61]], "H": [[0.67, 5.37, 8.45], [4.27, 8.34, 0.51], [9.42, 9.46, 3.79], [7.76, 0.38, 8.08], [2.58, 9.21, 0.91], [7.98, 6.74, 1.52], [6.44, 5.98, 9.05], [0.93, 6.61, 5.57], [6.11, 4.28, 5.57], [9.38, 0.69, 0.13], [7.14, 7.29, 8.13], [4.45, 9.15, 7.17], [7.68, 1.02, 3.93], [7.36, 3.57, 3.21], [8.49, 4.66, 2.45], [0.01, 6.95, 4.12], [9.38, 7.93, 9.18], [6.78, 5.29, 2.41], [5.49, 7.43, 8.67], [0.47, 8.26, 5.21], [7.66, 8.51, 4.59], [1.67, 5.4, 4.2], [5.18, 5.36, 4.14], [6.01, 1.52, 4.3], [3.6, 1.35, 8.82], [9.01, 0.58, 5.31], [2.65, 0.32, 7.56], [5.94, 0.09, 7.86], [6.13, 6.96, 4.48], [0.55, 3.11, 2.38], [5.61, 4.91, 1.17], [9.19, 5.79, 0.59], [8.64, 1.78, 7.27]]}}, "density": {"method": "It's an input.", "g_per_cm3": 2.01}, "pressure": {"method": "The static pressure at that density, in r²SCAN+rVV10 by our DFT code.", "known_error": "It was within 1.5 GPa of VASP's in 19 films. It depends on the quench, and isn't a prediction of a deposited film's stress.", "gpa": 5.8}, "thermal_conductivity": {"method": "Calculated by the harmonic theory of Allen and Feldman, in r²SCAN+rVV10 without spin, by our plane-wave PAW DFT code. That relaxed the cell's atoms again at its volume, to 0.003 eV/Å, and found its force constants by perturbation theory, at 500 eV and the k-point (¼, ¼, ¼). They were interpolated to 4×4×4 wavevectors. The long-ranged forces of the Born charges are left out in this cell, where the filled and empty levels at that k-point, which may be a defect's, lie within 0.5 eV, and the levels there are smeared by 0.05 eV. A mode's diffusivity sums its couplings to the others by the heat flux, and we gave that sum's delta function a Gaussian's standard deviation of 2.4 meV, which is four spacings of the lower half of the modes. The modes have Bose–Einstein statistics, and the structure is frozen at every temperature. Anharmonicity, the long free paths of sound waves, any electrons' heat and a film's interfaces are left out.", "known_error": "It failed its check, and can read far too low. For 17 films of silicon nitride, silicon and carbon at room temperature, it gave a median 0.7 of the measured value, and 0.4 to 1.0 for eight in ten. It told them apart no better than one constant does. Hydrogenated silicon came out at a third of the measured value, and a bulk diamond-like carbon at under a tenth. Three carbon films read 0.8 to 1.5 at room temperature, and 0.4 to 0.9 at 100 K.", "cautions": ["Some of these results are doubtful; see the notes after them."], "at_300_k_w_per_m_k": 1.26, "along_x_y_and_z_at_300_k_w_per_m_k": [1.22, 1.41, 1.14], "by_temperature_w_per_m_k": {"100 K": 0.383, "150 K": 0.648, "200 K": 0.89, "250 K": 1.09, "300 K": 1.26, "400 K": 1.5, "500 K": 1.65, "600 K": 1.75}, "notes_on_the_results": {"cautions": ["In this cell, halving or doubling the Gaussian changes the value at 100 K by 14%."]}}, "run_times": ["r²SCAN+rVV10 relaxation, perturbation theory and Allen–Feldman sums in our DFT code (123 atoms): 492 s on 16 vCPUs (AMD EPYC)."]}